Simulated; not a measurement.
{"material": "amorphous SiO₂/largely crystalline HfO₂ with an oxide layer of 50% Ba and 50% La, at 3.6×10¹⁴ cations/cm²", "family": "thinner and thicker dipole layers between amorphous silica and largely crystalline hafnia", "design": {"dopant": "La", "codopant": "Ba", "share": 50, "cations": 4}, "added_cations_1e14_per_cm2": {"Ba": 1.81, "La": 1.81}, "method": "Learned potentials made this structure. NEP89 quenched the two films, and PET-MAD relaxed them, and then, with every mass set to 25 u, melted the middle of the stack at 5000 K, held it at 3200 K for 4.5 ps, cooled it to 1400 K in 9 ps and then to 100 K, and relaxed it. r²SCAN at 500 eV (PAW, Γ point, dipole correction) then relaxed it for up to 12 steps, towards 0.12 eV/Å. Atoms tagged 0 stayed where the potentials put them, and those tagged 2 moved as one body. The undoped stacks' and crystalline oxides' values were calculated beforehand in the DFT code, with the same PAW files. A threshold shift is the vacuum step of a blank, which is the same stack with a layer of HfO₂, less this stack's. The blank's layer has as many cations as this one. What HSE06 adds to the blank is taken from a blank with eight. No cell was tested for whether bonds still join the silica to the hafnia.", "check_against_measurements": "At this dose the method failed its check. With La, Al and Y, mean shifts from the blank were 0.165 V off, where predicting no shift gives 0.166, though the three came out in the measured order. From the stack with no layer, which wasn't the check's zero, they were 0.05 V off. The measured values were interpolated or scaled from other doses, and the other elements and quantities are unchecked at this one. No measured shift was compared for Ba. Measured with La alone, in other stacks: −55 mV for each 10¹⁴/cm² (Suarez-Segovia et al., IEEE Electron Device Letters), and −0.35 V from a cap of unknown dose (Sato et al., VLSI Symposium 2008).", "limits": "There is no silicon channel, gate metal or fixed charge, and the layer was put at the interface by hand. The potentials have no explicit long-range electrostatics. PET-MAD's energies favour large dipoles more than r²SCAN's do, so it probably exaggerates differences between layers. The slab's free faces can set its gap. The melt's height is fixed by an assumed volume for each oxide, which the added thickness mostly repeats.", "note": "This is one small glass. Its step scatters from glass to glass by 0.6 to 1.2 V, depending on the layer, so only the mean of many is a prediction. A state's shares are as the DFT code divides it among the atoms, and another division would give other shares.", "zero_of_the_shifts": "The blank only adds HfO₂ to HfO₂, which should shift nothing, yet its vacuum step lies 0.21 ± 0.05 V from that of the stack with no layer, for an unknown cause. So the zero of these shifts is unsure by about that much, and those from the blank were mostly more negative than the measured ones.", "threshold_shift_of_all_cells_V": {"mean": -0.642, "standard_error": 0.069, "cells": 128, "mean_from_the_stack_with_no_layer": -0.429}, "r2SCAN": {"vacuum_step_hafnia_less_silica_eV": -0.465, "slab_gap_eV": 4.318, "highest_filled_state_shares": {"O": 0.95, "Si": 0.0, "Hf": 0.04, "La": 0.0, "Ba": 0.0}, "lowest_empty_state_shares": {"O": 0.48, "Si": 0.04, "Hf": 0.26, "La": 0.19, "Ba": 0.03}, "threshold_shift_V": -1.417, "largest_force_left_eV_per_angstrom": 0.508, "dopants": {"Ba": {"effective_coordination_number": 5.76, "oxygen_bond_angstrom": 2.633, "share_of_its_oxygens_on_Si": 0.54, "share_of_its_oxygens_on_Hf": 0.69}, "La": {"effective_coordination_number": 6.09, "oxygen_bond_angstrom": 2.525, "share_of_its_oxygens_on_Si": 0.21, "share_of_its_oxygens_on_Hf": 0.86}}, "Si_O_Si_bridges": 44, "oxygens_on_one_Si": 8, "O_O_bonds": 0}, "structure_from_the_learned_potentials": {"cell_angstrom": [10.5, 10.5, 28.0], "elements": "O O Si O O O O Si O O O Si O O O Si O Si Si O O O O O O O Si O Si Si O O O Si O O Si O Si O Si O O O O Si O O Si O Si O O O O Si O O Si O O Si Si O O Si Si O Si Si O O O Hf O Hf O Hf Hf Hf Hf Hf O O O O O Hf O O O O O O O Hf O Hf O Hf O Hf O O Hf O Hf O Hf O O O Hf O O O O Hf O O O O O Hf O Hf Hf O O O Hf O Hf O O O O Hf O Hf O O O O O La Ba O Ba O O O La", "tags": "011101100111100111110100110110010101000001100110000011000111101100001101111222121222221211121211222122211122121111222122121211211211111122222121111111111", "positions_angstrom": [[8.967, 6.445, 8.346], [0.26, 8.966, 12.726], [1.217, 3.262, 12.231], [5.012, 6.724, 9.983], [9.405, 0.626, 8.232], [9.472, 3.418, 15.503], [9.118, 4.822, 10.411], [9.169, 3.607, 6.477], [5.308, 5.463, 5.518], [1.43, 1.483, 15.818], [8.242, 8.828, 12.544], [7.733, 7.414, 11.96], [3.755, 8.147, 11.937], [7.286, 8.563, 8.11], [1.901, 3.538, 7.759], [0.813, 8.257, 14.092], [7.303, 0.194, 9.653], [2.007, 4.281, 9.216], [8.91, 10.456, 9.609], [2.91, 9.603, 9.959], [4.008, 9.13, 7.599], [3.588, 4.72, 9.341], [6.119, 5.39, 7.951], [0.86, 5.498, 9.019], [5.274, 10.032, 11.194], [9.323, 0.473, 13.7], [3.455, 10.267, 8.594], [7.597, 3.696, 12.341], [3.679, 9.683, 11.403], [6.698, 5.622, 6.399], [3.082, 10.198, 5.437], [9.493, 0.298, 11.09], [2.336, 0.606, 7.77], [9.485, 9.948, 12.501], [7.866, 4.524, 6.052], [2.312, 4.17, 13.033], [9.377, 0.523, 6.605], [7.292, 7.122, 6.043], [1.704, 3.716, 6.156], [3.676, 7.601, 5.303], [1.979, 0.696, 6.176], [2.964, 0.183, 12.386], [6.183, 7.259, 12.414], [3.804, 6.419, 7.483], [4.608, 0.813, 9.117], [3.885, 4.465, 13.287], [6.11, 2.078, 10.916], [8.884, 2.026, 6.153], [8.414, 7.812, 9.02], [9.402, 3.874, 8.062], [4.685, 5.792, 8.674], [0.396, 0.261, 6.028], [1.562, 3.431, 10.591], [10.284, 4.063, 12.577], [2.661, 4.949, 5.593], [9.754, 5.168, 8.967], [0.123, 4.007, 5.795], [1.217, 1.92, 13.119], [6.334, 2.63, 12.428], [4.183, 5.753, 12.385], [7.718, 7.313, 10.381], [7.172, 8.71, 6.476], [8.871, 4.622, 11.983], [4.935, 3.368, 12.793], [8.358, 9.813, 6.107], [4.127, 9.036, 5.982], [3.829, 6.07, 5.9], [2.122, 2.226, 5.6], [4.794, 6.969, 11.571], [5.846, 0.667, 10.188], [5.762, 9.239, 5.81], [9.477, 8.923, 9.426], [0.314, 7.018, 18.882], [8.133, 3.364, 17.233], [3.814, 4.945, 18.944], [3.866, 9.582, 21.162], [0.365, 5.701, 22.642], [2.114, 1.746, 22.265], [5.706, 8.816, 17.988], [7.362, 4.338, 21.172], [5.678, 5.584, 18.478], [2.115, 6.998, 22.27], [9.105, 5.749, 20.69], [7.367, 8.146, 22.697], [9.102, 0.498, 20.679], [0.364, 8.144, 22.693], [4.223, 9.695, 19.065], [0.364, 4.335, 21.167], [7.489, 4.604, 19.0], [8.562, 6.14, 12.624], [5.172, 0.27, 17.113], [5.617, 8.468, 20.881], [3.979, 4.804, 14.858], [2.113, 5.748, 20.687], [0.521, 4.271, 19.063], [0.361, 8.523, 17.358], [7.362, 2.893, 22.695], [7.364, 9.584, 21.162], [9.111, 3.222, 20.878], [8.853, 6.436, 18.719], [9.113, 8.468, 20.878], [0.363, 9.583, 21.164], [7.359, 0.451, 22.636], [2.107, 4.266, 16.868], [9.978, 1.477, 15.275], [7.014, 1.937, 18.381], [9.11, 1.748, 22.264], [5.612, 3.222, 20.881], [5.217, 1.212, 18.8], [5.616, 5.75, 20.688], [4.437, 9.989, 14.521], [9.889, 10.29, 16.45], [3.946, 3.498, 16.514], [10.21, 7.786, 15.212], [3.866, 0.448, 22.635], [2.116, 3.219, 20.875], [0.364, 2.892, 22.688], [8.286, 0.231, 17.597], [5.611, 0.499, 20.677], [3.865, 8.143, 22.692], [8.897, 5.399, 16.999], [2.114, 8.469, 20.878], [7.136, 9.828, 19.023], [5.616, 6.997, 22.275], [1.721, 6.925, 16.857], [2.693, 0.664, 14.315], [5.612, 1.744, 22.265], [1.582, 6.871, 13.817], [8.954, 8.196, 17.635], [0.356, 0.451, 22.635], [5.897, 0.594, 15.213], [5.849, 4.158, 16.969], [1.847, 5.63, 18.505], [4.169, 1.96, 15.247], [3.667, 2.306, 18.221], [9.533, 2.004, 17.807], [7.361, 5.702, 22.652], [9.113, 6.999, 22.274], [3.861, 2.891, 22.694], [3.864, 4.335, 21.169], [2.111, 0.496, 20.682], [0.597, 9.866, 18.839], [3.864, 5.701, 22.644], [4.958, 7.078, 17.234], [6.929, 7.186, 18.737], [0.632, 5.235, 15.264], [7.812, 7.285, 15.387], [6.545, 1.487, 13.515], [3.789, 7.532, 14.913], [7.759, 1.496, 16.022], [6.927, 9.442, 16.267], [1.774, 9.375, 14.837], [1.269, 1.678, 18.487]]}, "structure_after_r2SCAN": {"cell_angstrom": [10.5, 10.5, 28.0], "elements": "O O Si O O O O Si O O O Si O O O Si O Si Si O O O O O O O Si O Si Si O O O Si O O Si O Si O Si O O O O Si O O Si O Si O O O O Si O O Si O O Si Si O O Si Si O Si Si O O O Hf O Hf O Hf Hf Hf Hf Hf O O O O O Hf O O O O O O O Hf O Hf O Hf O Hf O O Hf O Hf O Hf O O O Hf O O O O Hf O O O O O Hf O Hf Hf O O O Hf O Hf O O O O Hf O Hf O O O O O La Ba O Ba O O O La", "tags": "011101100111100111110100110110010101000001100110000011000111101100001101111222121222221211121211222122211122121111222122121211211211111122222121111111111", "positions_angstrom": [[8.967, 6.445, 8.346], [0.26, 9.108, 12.609], [1.261, 3.308, 12.152], [4.954, 6.834, 9.901], [9.405, 0.626, 8.232], [9.662, 3.599, 15.303], [9.152, 4.859, 10.408], [9.169, 3.607, 6.477], [5.308, 5.463, 5.518], [1.66, 1.788, 15.557], [8.187, 8.79, 12.473], [7.645, 7.381, 11.908], [3.794, 8.297, 11.95], [7.286, 8.563, 8.11], [1.901, 3.538, 7.759], [0.93, 8.466, 13.95], [7.263, 0.212, 9.577], [2.011, 4.298, 9.195], [8.865, 10.471, 9.597], [2.918, 9.655, 9.981], [4.008, 9.13, 7.599], [3.602, 4.71, 9.319], [6.119, 5.39, 7.951], [0.86, 5.498, 9.019], [5.296, 10.188, 11.236], [9.134, 0.394, 13.72], [3.455, 10.267, 8.594], [8.03, 3.567, 12.318], [3.702, 9.836, 11.409], [6.698, 5.622, 6.399], [3.082, 10.198, 5.437], [9.377, 0.347, 11.079], [2.336, 0.606, 7.77], [9.391, 9.971, 12.468], [7.866, 4.524, 6.052], [2.714, 3.586, 12.842], [9.377, 0.523, 6.605], [7.292, 7.122, 6.043], [1.704, 3.716, 6.156], [3.676, 7.601, 5.303], [1.979, 0.696, 6.176], [2.982, 0.418, 12.322], [6.092, 7.147, 12.363], [3.804, 6.419, 7.483], [4.608, 0.813, 9.117], [4.047, 4.515, 13.044], [6.203, 2.224, 10.799], [8.884, 2.026, 6.153], [8.414, 7.812, 9.02], [9.402, 3.874, 8.062], [4.685, 5.792, 8.674], [0.396, 0.261, 6.028], [1.536, 3.43, 10.518], [10.616, 4.499, 12.52], [2.661, 4.949, 5.593], [9.754, 5.168, 8.967], [0.123, 4.007, 5.795], [0.703, 2.053, 12.972], [6.594, 2.779, 12.29], [3.852, 5.779, 12.052], [7.656, 7.283, 10.336], [7.172, 8.71, 6.476], [9.082, 4.722, 11.993], [5.467, 3.882, 12.643], [8.358, 9.813, 6.107], [4.127, 9.036, 5.982], [3.829, 6.07, 5.9], [2.122, 2.226, 5.6], [4.684, 7.028, 11.489], [5.865, 0.769, 10.166], [5.762, 9.239, 5.81], [9.448, 8.934, 9.457], [0.52, 7.433, 18.664], [8.343, 3.668, 17.075], [3.999, 5.271, 18.771], [4.036, 9.999, 20.936], [0.535, 6.118, 22.416], [2.283, 2.162, 22.04], [5.925, 9.166, 17.762], [7.532, 4.755, 20.946], [5.849, 5.94, 18.286], [2.285, 7.415, 22.044], [9.274, 6.165, 20.464], [7.536, 8.563, 22.471], [9.272, 0.914, 20.453], [0.534, 8.56, 22.467], [4.419, 10.112, 18.841], [0.534, 4.752, 20.942], [7.696, 4.983, 18.768], [8.535, 6.162, 12.596], [5.448, 0.634, 16.924], [5.787, 8.884, 20.655], [4.049, 5.015, 14.58], [2.283, 6.164, 20.461], [0.682, 4.731, 18.834], [0.53, 8.883, 17.125], [7.532, 3.31, 22.469], [7.534, 10.001, 20.936], [9.281, 3.638, 20.652], [9.079, 6.786, 18.488], [9.283, 8.885, 20.652], [0.533, 10.0, 20.938], [7.529, 0.868, 22.41], [2.32, 4.59, 16.709], [10.17, 1.698, 14.871], [7.259, 2.324, 18.252], [9.28, 2.164, 22.038], [5.782, 3.638, 20.655], [5.457, 1.577, 18.584], [5.786, 6.167, 20.463], [4.594, 10.198, 14.475], [10.16, 10.71, 16.281], [4.17, 3.798, 16.282], [10.345, 8.056, 15.103], [4.036, 0.865, 22.409], [2.286, 3.635, 20.65], [0.534, 3.308, 22.462], [8.781, 0.691, 17.72], [5.781, 0.915, 20.451], [4.035, 8.559, 22.467], [9.159, 5.698, 16.766], [2.284, 8.885, 20.652], [7.338, 10.203, 18.812], [5.786, 7.414, 22.049], [1.946, 7.299, 16.671], [2.989, 0.849, 14.283], [5.782, 2.161, 22.039], [1.678, 7.068, 13.681], [9.141, 8.543, 17.41], [0.526, 0.867, 22.409], [6.222, 0.733, 15.093], [6.024, 4.542, 16.735], [2.077, 6.027, 18.305], [4.453, 2.238, 15.077], [3.901, 2.645, 17.989], [9.766, 2.486, 17.844], [7.531, 6.118, 22.426], [9.283, 7.415, 22.048], [4.031, 3.307, 22.469], [4.034, 4.751, 20.943], [2.281, 0.912, 20.456], [0.531, 10.342, 18.643], [4.034, 6.117, 22.418], [5.017, 7.419, 17.169], [7.143, 7.52, 18.46], [0.711, 5.508, 15.206], [7.933, 7.457, 15.219], [6.62, 1.607, 13.333], [3.914, 7.73, 14.834], [8.03, 1.704, 15.979], [6.934, 9.501, 15.984], [1.904, 9.591, 14.664], [1.537, 2.117, 18.254]]}, "run_times": ["melt and quench of 2 cells with the learned potential PET-MAD, 64 runs (153 atoms): 1,863 to 4,908 s each on 4 vCPUs (AMD EPYC, Intel Xeon).", "r²SCAN relaxation, 128 runs (153 atoms): 119 to 816 s each on 16 vCPUs (AMD EPYC, Intel Xeon).", "HSE06 single point, 4 runs (153 atoms): 329 to 444 s each on 16 vCPUs (AMD EPYC)."]}